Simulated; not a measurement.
{"formula": "ZnSn2F6", "space_group": "P2_1/c", "property": "Seebeck coefficient against doping and temperature", "of": {"carriers": "holes"}, "method": {"name": "Boltzmann equation at a constant relaxation time, on HSE06's bands with spin–orbit coupling, as our own script fitted them to its levels and r²SCAN's", "program": "The DFT code and BoltzTraP2 26.3.1", "known_error": "In our only tests with gaps over 1 eV in r²SCAN, on three oxides and TiCoSb, whose gaps reach 2.2 eV, it fell short of all 14 measured coefficients, typically by a third."}, "notes": ["BoltzTraP2 interpolated the bands from 266 k-points that symmetry leaves distinct, and misses further points near the edges by about 1 meV.", "Each mass is that of one parabolic band with as many holes and the same conductivity or Seebeck coefficient.", "The values without an axis are for grains of all orientations side by side. In so low a symmetry the axes are the conductivity's principal ones, which are found anew at each doping and temperature.", "While one sign of carrier conducts, the coefficient depends on how the relaxation time changes with energy, and not on its length. The second set of values has scattering in proportion to the density of states, which in doped crystals missed measurements by more, nearly always falling short, and sometimes had the wrong sign.", "Doping only moves the Fermi level in the static crystal's bands, which is crude at 10²¹ per cm³. Phonon drag and polarons are left out, and whether the crystal can be so doped or so heated isn't calculated.", "The remaining notes are on the crystal's structure and ground state.", "The gap of a halide in r²SCAN is typically 25 to 35% too narrow, by our tests."], "caution": "Some of these results are doubtful; see the notes after them.", "structure": {"cell": {"a": 5.561, "b": 7.785, "c": 9.165, "beta": 124.12}, "sites": [["Zn", "2a", 0, 0, 0], ["Sn", "4e", 0.2749, 0.1281, 0.7435], ["F", "4e", 0.1853, 0.11, 0.2384], ["F", "4e", 0.2889, 0.6965, 0.6062], ["F", "4e", 0.2969, 0.1322, 0.9807]], "relaxed_in": "r²SCAN", "starting_structure": "a calculated one from the Alexandria database"}, "values": {"net_doping_per_cm3": [1e+18, 1e+19, 1e+20, 1e+21], "seebeck_coefficient_microvolt_per_K": {"300 K": [692, 494, 299, 126], "600 K": [770, 572, 374, 180], "900 K": [800, 602, 403, 204]}, "seebeck_coefficient_with_scattering_by_density_of_states_microvolt_per_K": {"300 K": [619, 421, 228, 71], "600 K": [723, 525, 329, 149], "900 K": [785, 587, 390, 202]}, "seebeck_coefficient_by_axis_microvolt_per_K": {"best conducting": {"300 K": [701, 503, 308, 134], "600 K": [777, 578, 380, 185], "900 K": [801, 603, 404, 204]}, "second": {"300 K": [671, 473, 278, 106], "600 K": [758, 559, 362, 173], "900 K": [803, 605, 407, 213]}, "third": {"300 K": [664, 466, 270, 86], "600 K": [730, 532, 334, 138], "900 K": [772, 574, 375, 180]}}, "conductivity_over_relaxation_time_1e18_per_ohm_m_s": {"300 K": [0.012, 0.12, 1.2, 10], "600 K": [0.009, 0.09, 0.89, 8.1], "900 K": [0.0071, 0.071, 0.71, 6.5]}, "conductivity_over_relaxation_time_by_axis_1e18_per_ohm_m_s": {"best conducting": {"300 K": [0.027, 0.27, 2.7, 24], "600 K": [0.021, 0.21, 2.1, 19], "900 K": [0.017, 0.17, 1.7, 16]}, "second": {"300 K": [0.0067, 0.067, 0.65, 4.9], "600 K": [0.0042, 0.042, 0.42, 3.6], "900 K": [0.0033, 0.033, 0.32, 2.9]}, "third": {"300 K": [0.0035, 0.034, 0.33, 2.4], "600 K": [0.0019, 0.019, 0.18, 1.5], "900 K": [0.0013, 0.013, 0.12, 1.1]}}, "fermi_level_below_the_valence_band_top_eV": {"300 K": [-0.14, -0.08, -0.02, 0.06], "600 K": [-0.35, -0.23, -0.11, 0.02], "900 K": [-0.58, -0.4, -0.22, -0.03]}, "conductivity_mass_in_electron_masses": {"300 K": [2.3, 2.3, 2.3, 2.7], "600 K": [3.1, 3.1, 3.2, 3.5], "900 K": [4.0, 4.0, 4.0, 4.3]}, "seebeck_mass_in_electron_masses": {"300 K": [4.7, 4.7, 4.7, 4.8], "600 K": [4.3, 4.3, 4.3, 4.0], "900 K": [3.6, 3.6, 3.6, 3.3]}, "highest_power_factor_over_relaxation_time_1e10_W_per_m_K2_s": {"300 K": 17, "600 K": 26, "900 K": 27}, "doping_at_that_power_factor_per_cm3": {"300 K": 7e+20, "600 K": 1e+21, "900 K": 1e+21}, "seebeck_coefficient_at_that_power_factor_microvolt_per_K": {"300 K": 155, "600 K": 184, "900 K": 204}, "gap_of_these_bands_eV": 5.08}, "ground_state": {"method": "r²SCAN", "program": "dft", "energy_above_hull_meV_per_atom": 22, "magnetic_order": "none"}, "notes_on_the_results": {"notes": ["The bands are r²SCAN's, corrected by a fit to HSE06's own levels at 36 k-points. Near the edges the fit misses a point that is left out of it by about 2 meV, on average.", "The bands have a gap of 5.08 eV, against a gap of 4.35 eV in r²SCAN with spin–orbit coupling.", "Within 0.3 eV of their top, the valence bands have maxima at the zone-boundary point k = (0, 0.5, 0) (one valley, shared by 2 bands) and at the zone-boundary point k = (0.5, 0, −0.5) (one valley, 0.10 eV lower). Here k is in the reciprocal axes of the conventional cell. Valleys with a barrier of under 15 meV between them count as one.", "The highest power factor is sought among the dopings of 10¹⁷ to 10²¹ per cm³ that give the coefficient the carriers' own sign, and leave the Fermi level within 0.5 eV of the gap. At 900 K it is still rising at one of those limits."]}, "run_times": {"this_property": ["r²SCAN+SOC single point with band energies, 8 runs (18 atoms, 36 k-points): from 13 s (bands at 21 k-points) to 39 s (bands at 68 k-points) on 16 vCPUs, summing to 3.4 min.", "Gaussian-process model of a hybrid's correction to the bands, 3 runs: 1 to 3 s each on 4 vCPUs (AMD EPYC), summing to 6 s.", "HSE06+SOC single point with band energies, 3 runs (18 atoms, 12 k-points, light settings): from 63 s (bands at 9 k-points) to 1.9 min (bands at 12 k-points) on 32 vCPUs (Intel Xeon), summing to 4.4 min.", "BoltzTraP2, band interpolation and Boltzmann transport (18 atoms, 8 bands, 266 irreducible k-points): 4 s on 4 vCPUs (AMD EPYC).", "BoltzTraP2, band interpolation and search for valleys (18 atoms, 8 bands, 266 irreducible k-points): 2 s on 4 vCPUs (AMD EPYC).", "Together these used 3.3 vCPU-hours."]}}